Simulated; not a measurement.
{"formula": "Cr5Ge3", "space_group": "I4/mcm", "property": "relaxed structure and ground state", "method": {"name": "PBEsol", "program": "dft", "in_general": "The crystal is relaxed with density functional theory in a plane-wave PAW code, using PBEsol, a GGA functional, with spin. DFT starts from a learned potential's guess (PET-MAD or PET-OMat) where that lies near the starting structure, and from the starting structure too where the guess goes far. A few collinear magnetic orders are tried wherever a moment survives, and the relaxation keeps the starting symmetry unless such an order lowers it. All this is at 0 K, for perfectly ordered crystals, without zero-point energy, spin–orbit coupling, a Hubbard U or long-range dispersion forces."}, "values": {"volume_Å3_per_atom": 12.28, "density_g_per_cm3": 8.08, "formation_energy_eV_per_atom": -0.04, "band_gap_eV": 0.0, "magnetic_order": "none"}, "structure": {"cell": {"a": 9.199, "c": 4.645}, "sites": [["Cr", "4b", 0, 0.5, 0.25], ["Cr", "16k", 0.0785, 0.2349, 0], ["Ge", "4a", 0, 0, 0.25], ["Ge", "8h", 0.1666, 0.6666, 0]], "relaxed_in": "PBEsol", "starting_structure": "a calculated one from the Materials Project", "before_relaxation": {"space_group": "I4/mcm", "cell": {"a": 9.321, "c": 4.717}, "sites": [["Cr", "4b", 0, 0.5, 0.25], ["Cr", "16k", 0.0782, 0.2351, 0], ["Ge", "4a", 0, 0, 0.25], ["Ge", "8h", 0.1666, 0.6666, 0]]}}, "notes_on_the_results": {"notes": ["Relaxed Cr₅Ge₃: space group I4/mcm, 16 atoms in the primitive cell, 12.28 Å³ per atom, 8.08 g/cm³", "Neighbours: Cr1 has 10 Cr (2 at 2.32 and 8 at 2.80 Å) and 4 Ge at 2.46 Å. Cr2 has 5 Cr (1 at 2.43, 2 at 2.73 and 2 at 2.80 Å) and 6 Ge (2 at 2.43, 2 at 2.56 and 2 at 2.62 Å). Ge1 has 2 Ge at 2.32 Å (180° apart) and 8 Cr at 2.56 Å. Ge2 has 10 Cr (4 at 2.43, 2 at 2.46 and 4 at 2.62 Å).", "Formation energy: −0.040 eV per atom, from bcc Cr (space group Im-3m) and Ge (space group Fd-3m).", "Magnetism: no moments. No lower state came from starting with parallel or opposed spins. The first, coarse run had moments, which died in the relaxation.", "Band gap (PBEsol): none, so it is a metal. The density of states at the Fermi level, averaged over about 0.1 eV, is 0.88 per eV per atom."]}, "run_times": {"this_calculation": ["PBEsol single point, 25 runs: from 9 s (16 atoms, 160 k-points, light settings) to 95 s (32 atoms, 80 k-points, spin-polarised, light settings) on 4 vCPUs, summing to 18 min.", "PBEsol single point, 2 runs (spin-polarised, light settings): 20 s (32 atoms, 80 k-points) and 40 s (16 atoms, 160 k-points) on 16 vCPUs.", "PBEsol relaxation, 6 runs (16 atoms, spin-polarised): from 15 s (180 k-points, 7 steps) to 50 s (160 k-points, 8 steps) on 16 vCPUs, summing to 3.1 min.", "PBEsol single point with band energies (16 atoms, 320 k-points, bands at 129 k-points): 19 s on 16 vCPUs (Intel Xeon).", "Together these used 2.3 vCPU-hours."]}}